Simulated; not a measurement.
{"formula": "CsOs2O6", "space_group": "Fd-3m", "property": "relaxed structure and ground state", "method": {"name": "revPBE", "program": "dft", "in_general": "The crystal is relaxed with density functional theory in a plane-wave PAW code, using revPBE, a GGA functional, with spin. DFT starts from a learned potential's guess (PET-MAD or PET-OMat) where that lies near the starting structure, and from the starting structure too where the guess goes far. A few collinear magnetic orders are tried wherever a moment survives, and the relaxation keeps the starting symmetry unless such an order lowers it. All this is at 0 K, for perfectly ordered crystals, without zero-point energy, spin–orbit coupling, a Hubbard U or long-range dispersion forces."}, "values": {"volume_Å3_per_atom": 15.2, "density_g_per_cm3": 7.4, "formation_energy_eV_per_atom": -1.091, "band_gap_eV": 0.0, "magnetic_order": "none"}, "structure": {"origin_choice": 2, "cell": {"a": 10.305}, "sites": [["Cs", "8a", 0.125, 0.125, 0.125], ["Os", "16d", 0.5, 0.5, 0.5], ["O", "48f", 0.437, 0.125, 0.125]], "relaxed_in": "revPBE", "starting_structure": "a calculated one from the Materials Project", "before_relaxation": {"space_group": "Fd-3m", "origin_choice": 2, "cell": {"a": 10.191}, "sites": [["Cs", "8a", 0.125, 0.125, 0.125], ["Os", "16d", 0.5, 0.5, 0.5], ["O", "48f", 0.436, 0.125, 0.125]]}}, "notes_on_the_results": {"notes": ["Relaxed CsOs₂O₆: space group Fd-3m, 18 atoms in the primitive cell, 15.20 Å³ per atom, 7.40 g/cm³", "Neighbours: Cs has 18 O (6 at 3.22 and 12 at 3.70 Å). Os has 6 O at 1.93 Å [OsO₆ octahedron]. O has 2 Os at 1.93 Å (141° apart) and 3 Cs (1 at 3.22 and 2 at 3.70 Å). The shortest Os–Os distance is 3.64 Å.", "Formation energy: −1.091 eV per atom, from bcc Cs (space group Im-3m), hcp Os (space group P6_3/mmc) and O₂ molecules.", "Magnetism: no moments. No lower state came from starting with parallel or opposed spins.", "Band gap (revPBE): none, so it is a metal. The density of states at the Fermi level, averaged over about 0.1 eV, is 0.32 per eV per atom."]}, "run_times": {"this_calculation": ["revPBE single point, 9 runs: from 4 s (18 atoms, 4×4×4 k-mesh, light settings) to 23 s (18 atoms, 4×4×4 k-mesh, spin-polarised) on 4 vCPUs, summing to 1.9 min.", "revPBE relaxation (18 atoms, 6×6×6 k-mesh, 5 steps): 34 s on 4 vCPUs (Intel Xeon).", "revPBE single point with band energies (18 atoms, 6×6×6 k-mesh, bands at 47 k-points): 21 s on 4 vCPUs (Intel Xeon).", "Together these used 11 vCPU-minutes."]}}